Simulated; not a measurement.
{"formula": "CsInTe2", "space_group": "C2/c", "property": "relaxed structure and ground state", "method": {"name": "RPBE", "program": "dft", "in_general": "The crystal is relaxed with density functional theory in a plane-wave PAW code, using RPBE, a GGA functional, with spin. DFT starts from a learned potential's guess (PET-MAD or PET-OMat) where that lies near the starting structure, and from the starting structure too where the guess goes far. A few collinear magnetic orders are tried wherever a moment survives, and the relaxation keeps the starting symmetry unless such an order lowers it. All this is at 0 K, for perfectly ordered crystals, without zero-point energy, spin–orbit coupling, a Hubbard U or long-range dispersion forces.", "caveats": ["Spin–orbit coupling, which is left out, may narrow this gap. In our tests on 257 tellurides, pooled over methods from PBE and r²SCAN to hybrids and G₀W₀, it took 0.2 eV off the gap in the median, and up to 0.6."]}, "structure": {"cell": {"a": 13.023, "b": 13.024, "c": 18.955, "beta": 99.92}, "sites": [["Cs", "8f", 0.0364, 0.1865, 0.3963], ["Cs", "8f", 0.2157, 0.4379, 0.1146], ["In", "8f", 0.1026, 0.1895, 0.6667], ["In", "8f", 0.1442, 0.4362, 0.8332], ["Te", "4e", 0, 0.4276, 0.25], ["Te", "4e", 0, 0.9465, 0.25], ["Te", "8f", 0.044, 0.3134, 0.9273], ["Te", "8f", 0.2065, 0.0629, 0.5754], ["Te", "8f", 0.2404, 0.1874, 0.2497]], "relaxed_in": "RPBE", "starting_structure": "a measured one from the Crystallography Open Database", "before_relaxation": {"space_group": "C2/c", "cell": {"a": 12.355, "b": 12.362, "c": 18.105, "beta": 99.89}, "sites": [["Cs", "8f", 0.0361, 0.1874, 0.3966], ["Cs", "8f", 0.2154, 0.4372, 0.1108], ["In", "8f", 0.1031, 0.1877, 0.6654], ["In", "8f", 0.1458, 0.4369, 0.8336], ["Te", "4e", 0, 0.4222, 0.25], ["Te", "4e", 0, 0.9527, 0.25], ["Te", "8f", 0.0461, 0.3127, 0.9304], ["Te", "8f", 0.2049, 0.0614, 0.5698], ["Te", "8f", 0.235, 0.1878, 0.2507]]}}, "values": {"volume_Å3_per_atom": 49.48, "density_g_per_cm3": 4.22, "formation_energy_eV_per_atom": -0.775, "band_gap_eV": 1.32, "least_direct_gap_eV": 1.32, "magnetic_order": "none"}, "measured": ["Measured at an unlisted temperature: a = 12.355 Å, b = 12.362 Å, c = 18.105 Å and β = 99.89° (Lin et al., Inorganic Chemistry, 2013; COD 4336326). The relaxed volume is 16.2% larger. In the measured cell, the relaxed fractional coordinates put every atom within 0.11 Å of its measured place."], "notes_on_the_results": {"notes": ["Relaxed CsInTe₂: space group C2/c, 32 atoms in the primitive cell, 49.48 Å³ per atom, 4.22 g/cm³", "Neighbours: Cs1 has 8 Te at 4.03 to 4.64 Å and 2 Cs at 4.60 and 4.62 Å. Cs2 has 8 Te at 4.12 to 4.69 Å, 2 Cs at 4.60 and 4.62 Å and 2 In at 4.70 and 4.71 Å. In1 and In2 have 4 Te at 2.85 to 2.89 Å [InTe₄ tetrahedron, angles 106 to 114°]. Te1, Te2, Te4 and Te5 have 2 In at 2.85 to 2.89 Å (103 to 108° apart) and 4 Cs at 4.05 to 4.64 Å. Te3 has 2 In at 2.87 Å (105° apart) and 4 Cs at 4.03 to 4.69 Å.", "Formation energy: −0.775 eV per atom, from bcc Cs (space group Im-3m), tetragonal In (space group I4/mmm) and trigonal Te (space group P3_121).", "Magnetism: no moments survive from a start with parallel spins.", "Band gap (RPBE): 1.32 eV, direct, at Γ. Spin–orbit coupling, which is left out, may narrow this gap. In our tests on 257 tellurides, pooled over methods from PBE and r²SCAN to hybrids and G₀W₀, it took 0.2 eV off the gap in the median, and up to 0.6."]}, "run_times": {"this_calculation": ["The learned potential PET-MAD, first guess at the structure, which DFT may not use (32 atoms): 13 s on 4 vCPUs (AMD EPYC).", "RPBE single point (32 atoms, 9 k-points, spin-polarised): 65 s on 16 vCPUs (Intel Xeon).", "RPBE relaxation, 2 runs (32 atoms): 36 s (30 k-points, 2 steps) and 57 s (9 k-points, 10 steps) on 16 vCPUs (Intel Xeon).", "RPBE single point with band energies, 2 runs (32 atoms, 9 k-points): 19 s (bands at 12 k-points) and 58 s (bands at 46 k-points) on 16 vCPUs (Intel Xeon).", "Together these used 64 vCPU-minutes."]}}